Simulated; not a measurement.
{"formula": "Ca4GdO(BO3)3", "space_group": "Cm", "property": "the electronic and static permittivities, Born charges and optical vibrations at Γ", "method": {"name": "the dielectric response, starting from the crystal as relaxed in HSE06", "program": "our DFT code", "run_in": "HSE06", "as_run": ["Our DFT code calculated the response to a field and the vibrations at Γ by perturbation theory in HSE06, for the relaxed crystal, in its magnetic order. The force constants come from a coarser k-mesh than usual, on which soft polar vibrations come out too soft."], "by_quantity": ["birefringence: HSE06, of the electrons alone, at long wavelengths; in size", "refractive index: HSE06, of the electrons alone, at long wavelengths"], "in_general": "Perturbation theory gives the electronic permittivity and, except in most magnets, the Born charges. Where it can't take the ground state's functional, another stands in. Harmonic vibrations give the ions' part. Against measurements, r²SCAN's electronic permittivity was typically 5% off (HSE06's 2%), at worst 31% high or 66% low, and the top frequency 3%. Across 120 crystals, r²SCAN's static permittivity was typically 4% off below 20, and 21% above. Our DFT code gives the electrons' response and force constants. A repeat uses VASP. Our own scripts take slopes where runs give only forces or Berry phases, impose symmetry and sum rules, find the modes, and apply Gonze and Lee's formulas."}, "notes": ["Our DFT code calculated the response to a field and the vibrations at Γ by perturbation theory in HSE06, for the relaxed crystal, in its magnetic order. The force constants come from a coarser k-mesh than usual, on which soft polar vibrations come out too soft."], "structure": {"cell": {"a": 8.09, "b": 16.032, "c": 3.559, "beta": 101.35}, "sites": [["Ca", "4b", 0, 0.1128, 0], ["Ca", "4b", 0.1224, 0.3181, 0.3316], ["Gd", "2a", 0.3594, 0, 0.6759], ["B", "2a", 0.734, 0, 0.3741], ["B", "4b", 0.3076, 0.1949, 0.7534], ["O", "2a", 0.1866, 0, 0.0951], ["O", "2a", 0.5602, 0, 0.2813], ["O", "4b", 0.1511, 0.1722, 0.5562], ["O", "4b", 0.3195, 0.4256, 0.4203], ["O", "4b", 0.3254, 0.2696, 0.9436], ["O", "4b", 0.445, 0.1433, 0.7558]], "relaxed_in": "HSE06", "starting_structure": "a measured one from the Crystallography Open Database"}, "values": {"electronic_permittivity": 2.9, "static_permittivity": 10.6, "refractive_index": 1.704, "birefringence": 0.035, "lowest_optical_vibration_at_Γ_in_cm⁻¹": 44, "highest_vibration_at_Γ_without_the_longitudinal_shift_in_cm⁻¹": 1377, "highest_vibration_at_Γ_with_the_longitudinal_shift_in_cm⁻¹": 1384}, "notes_on_the_results": {"notes": ["Electronic permittivity ε∞, with the ions held: 2.93 along b, and from 2.83 to 2.95 in the plane of a and c, with a mean of 2.90. Well below the gap and above the vibrations, the mean gives a refractive index of 1.704, and the birefringence is 0.035.", "Born charges in e, as means over directions, with their range over an element's sites: Ca +2.37 to +2.41, Gd +3.72, B +1.95 to +2.10, O −2.33 to −1.85.", "Static permittivity, with the ions free and the cell held: 12.3 along b, and from 8.66 to 10.7 in the plane of a and c, with a mean of 10.6. Of the 7.65 that the ions add to the mean, 1.26 comes from the vibration at 128 cm⁻¹ (kinetic energy 46% O, 40% Ca and 11% Gd), 0.80 from that at 310 cm⁻¹ (55% O and 37% Ca) and 0.67 from that at 233 cm⁻¹ (54% O and 38% Ca). The lowest vibration that adds 0.1 or more is at 95 cm⁻¹ (56% Gd, 24% O and 17% Ca), and adds 0.35. The polar vibrations' mean frequency, weighted by what each adds and taken over inverse squares, is 182 cm⁻¹. That leaves out those under 95 cm⁻¹, which together add only 0.06.", "Optical vibrations at Γ, without the longitudinal shift, run from 44 to 1377 cm⁻¹, and number 51. The lowest one's kinetic energy is 49% O, 29% Ca and 21% Gd, and the highest one's 70% B and 29% O. With the field that a long polar wave brings, the highest frequency in any direction is 1384 cm⁻¹."]}, "run_times": {"this_calculation": ["Our DFT code, HSE06 DFPT Γ-point phonons with their ground state (36 atoms, 9 k-points, spin-polarised): 3.0 h on 32 vCPUs (Intel Xeon).", "Our DFT code, HSE06 single point (36 atoms, 6 k-points, spin-polarised): 2.4 min on 16 vCPUs (AMD EPYC).", "Our DFT code, HSE06 DFPT permittivity and Born charges with their ground state (36 atoms, 6 k-points, spin-polarised): 13 min on 32 vCPUs (Intel Xeon).", "Together these used 103 vCPU-hours."]}}